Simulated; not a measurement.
{"formula": "Se2Br", "space_group": "C2/m", "property": "spin–orbit splittings at the band edges", "method": {"name": "r²SCAN with spin–orbit coupling", "program": "dft", "known_error": "In our tests on 11 semiconductors with no atom heavier than tellurium, r²SCAN's split-off energies were typically 5% under the measured ones (in Carrier and Wei, arXiv:cond-mat/0403409), while its gaps are usually too narrow, and its spin splittings have had only one test against measurement (Sakano et al., arXiv:1205.3005)."}, "notes": ["The bands, and so the gap, were made self-consistent with spin–orbit coupling, with no atom moved.", "The crystal has an inversion, which with time reversal keeps every level twofold, so no band's spins are split.", "Coordinates of k are in the reciprocal axes of the conventional cell."], "caution": "The crystal's structure or ground state is in some doubt; see the notes after the results.", "structure": {"cell": {"a": 13.12, "b": 3.648, "c": 7.642, "beta": 114.25}, "sites": [["Se", "4i", 0.0464, 0, 0.1745], ["Se", "4i", 0.4324, 0, 0.2376], ["Br", "4i", 0.1886, 0, 0.6608]], "relaxed_in": "r²SCAN+rVV10", "starting_structure": "a calculated one from the Alexandria database"}, "values": {"r²SCAN_gap_without_the_coupling_eV": 0.76, "r²SCAN_gap_with_the_coupling_eV": 0.74, "valence_top_at": "zone-boundary point k = (0, 0, 0.5)", "conduction_bottom_at": "near k = (1, 0, −0.29)", "valence_spin_splitting_meV": 0, "valence_spin_splitting_coefficient_α_eV_Å": 0, "conduction_spin_splitting_meV": 0, "conduction_spin_splitting_coefficient_α_eV_Å": 0}, "ground_state": {"method": "r²SCAN+rVV10", "program": "dft", "energy_above_hull_meV_per_atom": 23, "magnetic_order": "none"}, "notes_on_the_results": {"notes": ["Without the coupling, neither edge is a threefold level that lies clear of the other bands, so no split-off energy is given.", "The remaining notes are on the crystal's structure and ground state.", "Another structure of this formula, one built by analogy with a form of Te₂Br, in space group Pnma, lies 6 meV per atom below the crystal.", "At its size, the gap in r²SCAN+rVV10 is typically 20 to 40% too narrow, by our tests, and can be under half the real one."]}, "run_times": {"this_property": ["r²SCAN single point, 2 runs (6 atoms): 4 s (60 k-points) and 21 s (225 k-points) on 4 vCPUs.", "r²SCAN single point with band energies (6 atoms, 144 k-points, bands at 227 k-points): 10 s on 16 vCPUs (Intel Xeon).", "r²SCAN single point with band energies (6 atoms, 144 k-points, bands at 48 k-points): 14 s on 4 vCPUs (Intel Xeon).", "r²SCAN+SOC single point with band energies (6 atoms, 96 k-points, with a search for the band edges over many further k-points): 8 s on 16 vCPUs (AMD EPYC).", "Together these used 7.4 vCPU-minutes."]}}